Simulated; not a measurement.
{"formula": "SrRu2Ga5", "space_group": "Immm", "property": "orbital make-up of the electronic states", "method": {"name": "r²SCAN, with Löwdin's projections of the states", "program": "our DFT code", "known_error": "In our tests on 61 crystals, our DFT code and VASP agreed within 0.05 eV on a centre and 1 point on a share nine times in ten, but another choice of orbitals often changes a share by 10 to 60% of itself, and typically moves a centre by 0.1 eV, or by 0.3 for an early metal's d and 0.7 for a metal's p."}, "notes": ["Our DFT code projects the states on free atoms' orbitals, made orthogonal by Löwdin's method, and our own script averages over energy, so counts and shares are approximate.", "A shell's centre is the mean energy of the middle 80% of its filled states, over all its element's atoms, and its marks are the means around their 10% and 90% points. Its count includes its share of the bonds, so a formally empty shell has one too.", "Energies are from the Fermi level, and states are counted down to −12 eV, or −17 for Ga 4s and Ga 4p. A shell may have gaps between its marks, so its centre is a mean and needn't be a level. Weight in a distant band can pull a mark far out, and the centre too.", "Densities of states are of both spins, and are converged to about 5%, except beside narrow peaks and in dips. Those at the Fermi level are averaged over about 0.1 eV, so beside a steep edge they take in its tail.", "The rest of the states lies in shells that aren't named, such as most elements' outer s, or in no orbital, as between the atoms. Most metals' empty p shells aren't projected on, so their neighbours' counts and shares take in part of that weight.", "The empty d shell of Sr is projected on for the shares, and not for the counts.", "The d shell of Sr is wide enough to take in part of the neighbours' states, so its weight at the Fermi level can be too high."], "structure": {"cell": {"a": 3.986, "b": 7.122, "c": 10.48}, "sites": [["Sr", "2a", 0, 0, 0], ["Ru", "4j", 0.5, 0, 0.2707], ["Ga", "2d", 0.5, 0, 0.5], ["Ga", "8l", 0, 0.1965, 0.347]], "relaxed_in": "r²SCAN", "starting_structure": "a calculated one from the Alexandria database"}, "values": {"filled_shells": {"Ru 4d": {"electrons_per_atom": 7.6, "centre_eV": -2.18, "lower_mark_eV": -4.5, "upper_mark_eV": -0.7}, "Ga 4s": {"electrons_per_atom": 1.1, "centre_eV": -6.4, "lower_mark_eV": -9.3, "upper_mark_eV": -2.7}, "Ga 4p": {"electrons_per_atom": 2.0, "centre_eV": -3.27, "lower_mark_eV": -7.7, "upper_mark_eV": -0.6}}, "states_at_the_fermi_level_per_eV_per_atom": 0.49, "mean_states_per_eV_per_atom_in_ranges_from_the_fermi_level": {"−1.5 to 0 eV": 0.69, "−0.3 to 0 eV": 0.58, "0 to 0.3 eV": 0.47, "0 to 1.5 eV": 0.38}, "shares_at_the_fermi_level_percent": {"Ru 4d": 43, "Ga 4p": 38, "Sr 4d": 9, "Ga 4s": 4, "the rest": 5}, "states_at_the_fermi_level_per_eV_per_atom_of_its_element": {"Sr 4d": 0.36, "Ru 4d": 0.85, "Ga 4s": 0.034, "Ga 4p": 0.3}}, "ground_state": {"method": "r²SCAN", "program": "our DFT code", "energy_above_hull_meV_per_atom": 114, "magnetic_order": "none"}, "notes_on_the_results": {"notes": ["Within 1.5 eV of the Fermi level the density of states, per eV and atom and averaged over about 0.1 eV, is highest (1.12) at −1.30 eV. Within 1.5 eV of the Fermi level it is lowest (0.26) at +1.45 eV."]}, "run_times": {"this_property": ["Our DFT code, r²SCAN single point with density of states, 2 runs (8 atoms, 10×10×10 k-mesh, 19×19×19 k-mesh for the density of states): 1.8 to 2.1 min each on 16 vCPUs (Intel Xeon).", "Of these, the runs added for the analysis of the shells (methods run: r²SCAN) used 29 vCPU-minutes.", "Of these, the runs added for the analysis of the Fermi level (methods run: r²SCAN) used 33 vCPU-minutes.", "A calculation may also rest on runs that weren't added for it."]}}